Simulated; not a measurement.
{"series": "Knocking atoms off bare Si(100), with buckled dimers (p(2×2)), then modified (added HF: 4 in the cell, or 3.4 per nm²), along the normal", "what_changes": "the kicked atoms", "about": "These values are gathered from the members' own records, and the series may have further members that aren't given here. A pair of members is compared in the methods that have both. The methods disagree on it if two put it in opposite orders, each by more than any stated margin, and it's otherwise too close to tell if one is within that margin. Signs are counted likewise. A percentage is null where the mean size is within the margin. Agreement between methods doesn't show that they're right.", "quantities": [{"quantity": "the least kick that takes it off, in eV", "methods_and_checks": ["Molecular dynamics in r²SCAN in VASP, on few k-points, with each threshold found to within 3%. Where surfaces are compared, each has one site, chosen for its few bonds to the host, and beside a foreign atom if any is. It needn't be the easiest site. A group's atoms all get the same velocity, and the threshold for a recoil of just one of them could be quite different. A sample was searched again in other functionals. Three thresholds in r²SCAN were checked against electron-beam damage. A threshold's largest part is the energy to free an atom, which was checked by 24 elements' cohesive energies, without zero-point or spin–orbit terms. In r²SCAN those are a mean of 0.36 eV (6%) off, and the differences between elements 0.51 eV (25%), of which 94% have the right sign. The three thresholds meet the marks that were set beforehand, but those differences miss theirs, of 20%, so a comparison between elemental solids is rough."], "members": [{"member": "F from atom 73, with 1 bond to Si", "r²SCAN": 6.7}, {"member": "H from atom 74, with 1 bond to Si", "r²SCAN": 3.6}, {"member": "SiF from atom 65, with 3 bonds to Si", "note": "After a weaker kick it comes back while moving fast sideways, and might then bounce off.", "r²SCAN": 8.44}]}, {"quantity": "the frozen removal energy, in eV", "methods_and_checks": ["In VASP, on few k-points. The energy to take the kicked atoms far away with every atom frozen, theirs and the slab's, as single points on the r²SCAN structure. The slab and the free atoms are each neutral, and each the lowest that a few starting spins led to. The other methods start from r²SCAN's electronic states, and only rVV10 has long-range dispersion. Nothing relaxes, so it's more than a desorption energy. It can't be measured."], "members": [{"member": "F from atom 73, with 1 bond to Si", "r²SCAN": 5.8, "r²SCAN+rVV10": 5.84, "PBEsol": 6.17, "RPBE": 5.58, "HSE06": 5.7}, {"member": "H from atom 74, with 1 bond to Si", "r²SCAN": 3.49, "r²SCAN+rVV10": 3.51, "PBEsol": 3.5, "RPBE": 3.34, "HSE06": 3.48}, {"member": "SiF from atom 65, with 3 bonds to Si", "r²SCAN": 6.39, "r²SCAN+rVV10": 6.57, "PBEsol": 6.39, "RPBE": 5.68, "HSE06": 6.46}], "agreement": {"margin": 0.1, "all methods": {"on_each_member's_sign": {"agree": 3, "disagree": 0}, "on_each_pair's_order": {"agree": 2, "disagree": 0, "too_close_to_tell": 1}}, "r²SCAN+rVV10 against r²SCAN": {"on_each_member's_sign": {"agree": 3, "disagree": 0}, "on_each_pair's_order": {"agree": 3, "disagree": 0}, "mean_difference": 0.08, "mean_absolute_difference_as_percent_of_the_mean_size": 1.5, "mean_absolute_difference_in_changes_between_members_as_percent_of_their_mean_size": 5.5}, "PBEsol against r²SCAN": {"on_each_member's_sign": {"agree": 3, "disagree": 0}, "on_each_pair's_order": {"agree": 3, "disagree": 0}, "mean_difference": 0.127, "mean_absolute_difference_as_percent_of_the_mean_size": 2.4, "mean_absolute_difference_in_changes_between_members_as_percent_of_their_mean_size": 12.8}, "RPBE against r²SCAN": {"on_each_member's_sign": {"agree": 3, "disagree": 0}, "on_each_pair's_order": {"agree": 2, "disagree": 0, "too_close_to_tell": 1}, "mean_difference": -0.36, "mean_absolute_difference_as_percent_of_the_mean_size": 6.9, "mean_absolute_difference_in_changes_between_members_as_percent_of_their_mean_size": 19.3}, "HSE06 against r²SCAN": {"on_each_member's_sign": {"agree": 3, "disagree": 0}, "on_each_pair's_order": {"agree": 3, "disagree": 0}, "mean_difference": -0.0133, "mean_absolute_difference_as_percent_of_the_mean_size": 1.1, "mean_absolute_difference_in_changes_between_members_as_percent_of_their_mean_size": 5.9}}}]}